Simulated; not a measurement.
{"property": "core-level binding energies and their shifts (XPS)", "surface": "hydroxylated α-Al₂O₃(0001), with 15.3 bridging OH per nm²", "species": "AlCl3 (aluminium trichloride), adsorbed whole. Its Al is bonded to 3 O of the surface. It accepts 3 hydrogen bonds.", "structure_from": "r²SCAN+rVV10 in our DFT code relaxed it, after a search with a learned potential. It's the lowest structure found in which the adsorbate stays whole, and its reactions, which may lead lower, weren't searched for. In that functional it lies at -2.99 eV from the clean slab and the free adsorbate.", "series": ["Core levels after adsorption of the methylaluminium chlorides on hydroxylated α-Al₂O₃(0001), with 15.3 bridging OH per nm², changing the number of Cl", "Core levels after adsorption of compounds of Al on hydroxylated α-Al₂O₃(0001), with 15.3 bridging OH per nm², changing the ligands", "Core levels after adsorption of the compounds MCl3 on hydroxylated α-Al₂O₃(0001), with 15.3 bridging OH per nm², changing the central atom M", "Core levels after adsorption of AlCl3 on hydroxylated crystalline oxides, changing the oxide", "Core levels after adsorption of AlCl3 on hydroxylated Al₂O₃, changing its form and face", "Core levels after adsorption of AlCl3 on the metals, nitrides and oxides that meet in selective deposition, changing the surface", "Core levels after adsorption of AlCl3 on α-Al₂O₃(0001), changing how the surface is ended"], "slab": "The slab was cut from the bulk crystal, with 4 Al–O₃–Al layers, of which the lowest is held. Each outer Al was replaced by three H. Its back is bare and relaxed. Here its cell has 50 Al, 84 O, 21 H and 3 Cl in all, on 1.37 nm², which makes 0.73 of the added species per nm².", "definition": "A binding energy is the energy that takes one electron out of that atom's core shell, with the other electrons relaxed and the nuclei held, as in the main line of an X-ray photoelectron spectrum (XPS). It counts from the clean face's vacuum level, with the substrate's own lines held where they are on the clean face, as spectra are aligned in practice. A measured spectrum counts from the sample's Fermi level, and so lies several eV lower, so it's the distances between the lines here, the substrate's included, that compare with one. A shift is this line less the other, so that a positive one is a higher binding energy. Its initial-state part is the change in the depth of the shell's Kohn–Sham level without a hole, and its final-state part is the rest, which is negative where the hole is better screened. Satellites, multiplets and vibrations are left out.", "method": "Plane-wave PAW DFT in VASP 6.6.1, in r²SCAN, HSE06 and PBEsol, all on that one structure, with a cutoff of 450 eV, real-space projectors, Gaussian smearing of 0.05 eV, the Γ point, and the Coulomb kernel cut off across the vacuum. The PAW files are Al_GW, O, H and Cl_GW. Each energy is the difference of two self-consistent total energies, with and without the hole (ΔSCF). The hole is spherical and has no spin, and the rest of the core is frozen. The runs have no spin. The electron leaves the slab. Our own classical correction turns the thin slab, with a hole in every cell, into a thick solid with one hole. It treats the hole as a charge in a layered dielectric (after Komsa and Pasquarello, Phys. Rev. Lett. 110, 095505, 2013), whose permittivity is the slab's own answer to a field in r²SCAN. With a hole the bands' fillings are held, with few or no empty bands, so VASP's warnings of too few bands and of their order are expected. The energy is minimised until a step gains under 3 meV, or for at most 16 steps (twice, if those still gain over 30), in PBEsol from the ground state's orbitals, and then in each other functional from the last one's. That aims at the state which grows out of the ground state, though where the hole pulls an empty level down, electrons can drift into it. Charges are Bader's, from critic2, and count the hole's own. They're only a rough guide to a shift, since a hole makes its atom's basin swell, and the border between two atoms of one element moves easily. So a species' gain of Bader electrons overstates what the hole draws from the slab, most of all where its atom is bonded to the surface. A bond here is a distance within about 0.4 Å of the sum of two covalent radii.", "scale": "The calculation gives only differences, so each functional is made to match one measured line of each element, which no shift depends on: Al 2p3/2 at 72.7 eV from the Fermi level in aluminium (as given by Preobrajenski et al., 2021), with HSE06 made to match r²SCAN on AlCl3 gas instead; Cl 2p3/2 at 207.39 eV in HCl gas (as given by Beach, 1985); O 1s at 539.9 eV in H2O gas (as given by Ozaki et al., 2016). ", "known_errors": "Our lab check was on OH, water and small molecules on oxides, half of them on TiO₂. r²SCAN missed 14 measured shifts between two lines of one element in one sample by 0.30 eV on average, or 11% of their mean size (HSE06 by 0.31 eV and PBEsol by 0.29 eV), and by 1.1 at most, and had the right sign in 14 of the 14 of 0.2 eV or more. It missed 4 distances between lines of unlike elements by 0.34 eV on average, or 0.16% (HSE06 by 0.26 eV and PBEsol by 0.53 eV), and by 0.5 at most. That met our own marks. It had no case like this one, with such a species on this sort of substrate, so these values' errors may be larger. The scale of Al is set in a metallic crystal, and carries over to other materials less well. On such scales r²SCAN's binding energies of gases were off from measurements by -0.1 to +0.1 eV for Sn, -1.2 to -0.3 eV for Ti, -1.1 to -0.3 eV for Cr, +0.3 to +0.4 eV for Fe and +0.2 to +0.9 eV for Co (at most 0.3%), and no other element was tested. A distance between such a line and another element's has that error too, and shifts between like compounds should be surer. On the molecules by which we chose the PAW files, r²SCAN's shifts differed on average from those of all-electron PySCF, whose whole core relaxes, by 0.15 eV for Al (6%; 6 molecules; 0.09 eV in the final-state part alone), 0.09 eV for Cl (3%; 7 molecules; 0.03 eV in the final-state part alone) and 0.03 eV for O (2%; 8 molecules; 0.05 eV in the final-state part alone). In tests on a few insulators and semiconductors, a line moved by 0.03 eV on average and 0.16 at most with the holes twice as far apart, at the same coverage (21 holes, in PBEsol); by 0.03 eV on average and 0.10 at most with a thicker slab (9 holes, in PBEsol); by 0.01 eV on average and 0.08 at most with a finer k-mesh (15 holes, in PBEsol); by 0.03 eV on average and 0.13 at most with a cutoff of 600 eV and exact projectors (9 holes, in r²SCAN). Between our thin slabs of one compound, the distance of the substrate's own lines from each other varies by up to about 0.4 eV (0.7 in SrTiO₃). No shift of a surface species from a free molecule was checked against measurements, and such a one also has the error of the face's vacuum level. The lines are for this coverage, and include the field of the species in the other cells. In three PBEsol tests outside metals, a quarter of the coverage moved a line by 0.14 to 0.37 eV, or 14 to 27% of the species' change to the vacuum level. A line also depends on its structure: bonds 0.02 Å shorter moved one molecule's Hf 4f by 0.22 eV.", "substrate": {"about": "Its own lines are of a hole on one atom near the clean slab's middle, which is only 4 Å under its outermost atoms, moved by their initial-state shifts to the mean of that element's atoms there.", "binding_energy_eV": {"Al 2p3/2": {"r²SCAN": 77.52, "HSE06": 77.42, "PBEsol": 77.28}, "O 1s": {"r²SCAN": 534.24, "HSE06": 534.16, "PBEsol": 534.34}}, "standard_deviation_of_those_atoms'_levels_in_r²SCAN_eV": {"Al": 0.13, "O": 0.04}, "electronic_permittivity_in_the_slab's_middle_in_r²SCAN": 3.1, "change_of_the_vacuum_level_from_the_clean_face's_in_r²SCAN_eV": 2.05}, "lines": [{"line": "Al 2p3/2", "atom": "Al1", "which_is": "Al in AlCl3, bonded to 3 Cl, and to 3 O of the surface", "atoms_like_it_with_itself": 1, "bond_lengths_ang": {"Cl": [2.24, 2.26, 2.27], "surface O": [2.01, 2.02, 2.02]}, "height_over_the_clean_face's_outermost_heavy_atom_ang": 1.4, "binding_energy_eV": {"r²SCAN": 78.7, "HSE06": 78.62, "PBEsol": 78.4}, "shifts": [{"from": "the substrate's own line", "eV": {"r²SCAN": 1.18, "HSE06": 1.21, "PBEsol": 1.12}, "initial-state_part_in_r²SCAN_eV": 1.17, "final-state_part_in_r²SCAN_eV": 0.01}, {"from": "free AlCl3's Al bonded to 3 Cl", "eV": {"r²SCAN": -3.94, "HSE06": -4.02, "PBEsol": -4.01}, "initial-state_part_in_r²SCAN_eV": -2.81, "final-state_part_in_r²SCAN_eV": -1.13}], "in_r²SCAN": {"bader_charge_without_and_with_the_hole_e": [2.47, 2.69], "species'_gain_of_bader_electrons_with_the_hole": 0.28, "correction_for_the_hole's_images_already_included_eV": 2.41}}, {"line": "Cl 2p3/2", "atom": "Cl2", "which_is": "Cl in AlCl3, bonded to Al", "atoms_like_it_with_itself": 3, "bond_lengths_ang": {"Al": [2.26]}, "hydrogen_bonds": ["accepted from O, 2.13 Å from the H"], "height_over_the_clean_face's_outermost_heavy_atom_ang": 2.6, "binding_energy_eV": {"r²SCAN": 201.94, "HSE06": 201.88, "PBEsol": 202.02}, "shifts": [{"from": "free AlCl3's Cl bonded to Al", "eV": {"r²SCAN": -4.49, "HSE06": -4.55, "PBEsol": -4.42}, "initial-state_part_in_r²SCAN_eV": -3.37, "final-state_part_in_r²SCAN_eV": -1.12}], "in_r²SCAN": {"bader_charge_without_and_with_the_hole_e": [-0.81, 0.0], "species'_gain_of_bader_electrons_with_the_hole": 0.13, "range_of_the_like_atoms'_initial-state_shifts_from_this_one_eV": [-0.08, 0.09], "correction_for_the_hole's_images_already_included_eV": 2.5}}, {"line": "O 1s", "atom": "O3", "which_is": "surface O bonded to H and 2 Al, and to Al of the species", "atoms_like_it_with_itself": 3, "bond_lengths_ang": {"H": [0.98], "Al": [1.88, 1.99], "species Al": [2.01]}, "hydrogen_bonds": ["donated to O, 2.12 Å from the H", "donated to O, 2.05 Å from the H"], "height_over_the_clean_face's_outermost_heavy_atom_ang": 0.0, "binding_energy_eV": {"r²SCAN": 536.23, "HSE06": 536.15, "PBEsol": 536.19}, "shifts": [{"from": "the substrate's own line", "eV": {"r²SCAN": 1.99, "HSE06": 2.0, "PBEsol": 1.85}, "initial-state_part_in_r²SCAN_eV": 1.38, "final-state_part_in_r²SCAN_eV": 0.61}], "in_r²SCAN": {"bader_charge_without_and_with_the_hole_e": [-1.54, -0.96], "correction_for_the_hole's_images_already_included_eV": 2.23}}], "agreement_of_the_functionals": {"shifts_whose_sign_they_agree_on": 4, "shifts_whose_sign_they_disagree_on": 0, "their_mean_span": "0.11 eV, or 4% of the shifts' mean size"}, "clean_face's_top_atoms'_binding_energies_in_r²SCAN_eV": ["O bonded to H and 2 Al, 0.0 Å deep: 535.89", "Al bonded to 6 O, 0.9 Å deep: 77.47", "Al bonded to 6 O, 1.2 Å deep: 77.80", "O bonded to 4 Al, 2.2 Å deep: 534.48"], "structure": {"about": "In Å, with z along the outward normal. The atoms with lines are numbered, and the rest of the species and the slab's nearest atoms follow.", "cell_ang": [[12.576, 0.0, 0.0], [-6.288, 10.891, 0.0], [0.0, 0.0, 20.0]], "atoms": ["Al1 0.00 0.00 0.00", "Cl2 0.15 -1.94 1.14", "O3 -0.24 1.39 -1.44", "Cl -1.78 0.81 1.14", "Cl 1.59 1.10 1.14", "H -1.14 1.79 -1.40", "Al 0.88 2.59 -2.34", "Al 0.00 0.01 -2.85", "O -1.09 -0.90 -1.44", "O 1.33 -0.49 -1.43", "H -2.97 1.06 -0.56", "H 0.62 -3.13 -0.57", "H 2.48 2.06 -0.58", "H -0.98 -1.87 -1.40", "H 2.12 0.09 -1.38", "O 1.18 1.17 -3.62", "O -1.58 0.46 -3.63", "O -0.49 3.07 -3.58", "O 0.44 4.06 -1.40", "O 2.42 2.18 -1.54", "O -3.05 1.05 -1.53", "O -2.04 3.70 -1.49", "O 0.64 -3.13 -1.54", "H -1.88 3.89 -0.56", "Al -2.70 -0.49 -2.35", "H 1.29 4.48 -1.22", "Al -1.81 2.11 -4.45", "H -2.46 -3.66 -0.56", "Al -0.88 4.69 -2.64"]}, "run_times": ["the ground state of a slab in VASP, in PBEsol and then r²SCAN and then HSE06, with its answer to a field (158 atoms): 791 s on 16 vCPUs (AMD EPYC).", "a core hole of a slab in VASP, in PBEsol and then r²SCAN and then HSE06, 3 runs (158 atoms): 606 to 800 s each on 16 vCPUs (AMD EPYC)."]}